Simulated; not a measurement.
{"series": "On amorphous AlOF, one Al atom takes one Br after another", "what_changes": "their number", "about": "These values are gathered from the members' own records, and the series may have further members that aren't given here. A pair of members is compared in the methods that have both. The methods disagree on it if two put it in opposite orders, each by more than any stated margin, and it's otherwise too close to tell if one is within that margin. Signs are counted likewise. A percentage is null where the mean size is within the margin. Agreement between methods doesn't show that they're right.", "quantities": [{"quantity": "the energy to take up the last ligand from its acid, in eV", "methods_and_checks": ["A model of a step in thermal atomic layer etching. Materials and reagents are varied systematically, so this pair needn't be a known or workable etch. Each value is the energy of its equation's right side less the left, so a large positive one is a very unfavourable step. What isn't in square brackets is a gas. Each gas is the one written molecule, though some would condense or form dimers, as those of Al and Ga do strongly. Plane-wave PAW DFT, with no zero-point terms. Learned potentials proposed the structures, r²SCAN+rVV10 converged them, and any other method is a single point on those. RPBE has no dispersion term, so can put a state that dispersion binds, as it does a large adsorbed molecule, far too high. This sort missed our check against the temperatures at which chlorosilanes and TiCl₄ begin to etch fluoride powders, which tests only an order. Over 17 cases, the energy of an atom's whole removal from one flat face in r²SCAN+rVV10 put 28 of 38 like pairs (74%) in the measured order, where the mark was 75% and chance gives 50%. Those cases rest on seven slabs, and no other ligand or sort of surface was tested. With two or more ligands on the atom, one search alone can miss a far lower form. "], "members": [{"member": "1", "note": "[surface] + HBr → [Al with 1 Br] + HF. It starts from a rebuilt surface, 0.21 eV below the prepared one in r²SCAN+rVV10, in which the Al atom has 4 F and 2 O as neighbours. An O and an F have also traded sites about 5 Å from that atom, which gives 0.05 eV of that gain. With 1 Br, 1 of the surface's own O has changed site. That state's energy includes this, on which the methods can differ much. Its own record lists a doubt.", "r²SCAN+rVV10": 0.27, "HSE06-D3(BJ)": 0.11, "rev-vdW-DF2": 0.33, "RPBE": 0.45, "ωB97M-V": 0.25}, {"member": "2", "note": "[Al with 1 Br] + HBr → [Al with 2 Br] + HF. It starts from a rebuilt surface, 0.21 eV below the prepared one in r²SCAN+rVV10, in which the Al atom has 4 F and 2 O as neighbours. An O and an F have also traded sites about 5 Å from that atom, which gives 0.05 eV of that gain. With 1 Br, 1 of the surface's own O has changed site. That state's energy includes this, on which the methods can differ much. With 2 Br, a ligand is mainly bonded to a neighbouring Al atom. By a learned potential, the surface with 2 Br on its Al atom and 2 F fewer is metastable by about 0.2 eV. Its own record lists a doubt.", "r²SCAN+rVV10": 0.47, "HSE06-D3(BJ)": 0.24, "rev-vdW-DF2": 0.44, "RPBE": 0.69, "ωB97M-V": 0.34}, {"member": "3", "note": "No reliable value was found."}], "agreement": {"margin": 0.03, "all methods but RPBE": {"on_each_member's_sign": {"agree": 2, "disagree": 0}, "on_each_pair's_order": {"agree": 1, "disagree": 0}}, "all methods": {"on_each_member's_sign": {"agree": 2, "disagree": 0}, "on_each_pair's_order": {"agree": 1, "disagree": 0}}, "HSE06-D3(BJ) against r²SCAN+rVV10": {"on_each_member's_sign": {"agree": 2, "disagree": 0}, "on_each_pair's_order": {"agree": 1, "disagree": 0}, "mean_difference": -0.195, "mean_absolute_difference_as_percent_of_the_mean_size": 52.7, "mean_absolute_difference_in_changes_between_members_as_percent_of_their_mean_size": 35.0}, "rev-vdW-DF2 against r²SCAN+rVV10": {"on_each_member's_sign": {"agree": 2, "disagree": 0}, "on_each_pair's_order": {"agree": 1, "disagree": 0}, "mean_difference": 0.015, "mean_absolute_difference_as_percent_of_the_mean_size": 12.2, "mean_absolute_difference_in_changes_between_members_as_percent_of_their_mean_size": 45.0}, "ωB97M-V against r²SCAN+rVV10": {"on_each_member's_sign": {"agree": 2, "disagree": 0}, "on_each_pair's_order": {"agree": 1, "disagree": 0}, "mean_difference": -0.075, "mean_absolute_difference_as_percent_of_the_mean_size": 20.3, "mean_absolute_difference_in_changes_between_members_as_percent_of_their_mean_size": 55.0}, "RPBE against r²SCAN+rVV10": {"on_each_member's_sign": {"agree": 2, "disagree": 0}, "on_each_pair's_order": {"agree": 1, "disagree": 0}, "mean_difference": 0.2, "mean_absolute_difference_as_percent_of_the_mean_size": 54.1, "mean_absolute_difference_in_changes_between_members_as_percent_of_their_mean_size": 20.0}}}, {"quantity": "the energy for the atom to leave with its ligands, in eV", "methods_and_checks": ["A model of a step in thermal atomic layer etching. Materials and reagents are varied systematically, so this pair needn't be a known or workable etch. Each value is the energy of its equation's right side less the left, so a large positive one is a very unfavourable step. What isn't in square brackets is a gas. Each gas is the one written molecule, though some would condense or form dimers, as those of Al and Ga do strongly. Plane-wave PAW DFT, with no zero-point terms. Learned potentials proposed the structures, r²SCAN+rVV10 converged them, and any other method is a single point on those. RPBE has no dispersion term, so can put a state that dispersion binds, as it does a large adsorbed molecule, far too high. This sort missed our check against the temperatures at which chlorosilanes and TiCl₄ begin to etch fluoride powders, which tests only an order. Over 17 cases, the energy of an atom's whole removal from one flat face in r²SCAN+rVV10 put 28 of 38 like pairs (74%) in the measured order, where the mark was 75% and chance gives 50%. Those cases rest on seven slabs, and no other ligand or sort of surface was tested. With two or more ligands on the atom, one search alone can miss a far lower form. "], "members": [{"member": "1", "note": "[Al with 1 Br] → [vacancy] + AlF₂Br. It starts from a rebuilt surface, 0.21 eV below the prepared one in r²SCAN+rVV10, in which the Al atom has 4 F and 2 O as neighbours. An O and an F have also traded sites about 5 Å from that atom, which gives 0.05 eV of that gain. With 1 Br, 1 of the surface's own O has changed site. That state's energy includes this, on which the methods can differ much. Around the vacancy, 1 of the surface's own O has changed site. That state's energy includes this, on which the methods can differ much. In r²SCAN+rVV10 the vacancy can heal by 0.8 eV. Its own record lists a doubt.", "r²SCAN+rVV10": 5.51, "HSE06-D3(BJ)": 5.27, "rev-vdW-DF2": 4.5, "RPBE": 2.53, "ωB97M-V": 5.37}, {"member": "2", "note": "[Al with 2 Br] → [vacancy] + AlFBr₂. It starts from a rebuilt surface, 0.21 eV below the prepared one in r²SCAN+rVV10, in which the Al atom has 4 F and 2 O as neighbours. An O and an F have also traded sites about 5 Å from that atom, which gives 0.05 eV of that gain. With 2 Br, a ligand is mainly bonded to a neighbouring Al atom. Around the vacancy, 1 of the surface's own O has changed site. That state's energy includes this, on which the methods can differ much. By a learned potential, the surface with 2 Br on its Al atom and 2 F fewer is metastable by about 0.2 eV. In r²SCAN+rVV10 the vacancy can heal by 0.8 eV. Its own record lists a doubt.", "r²SCAN+rVV10": 5.27, "HSE06-D3(BJ)": 5.16, "rev-vdW-DF2": 4.31, "RPBE": 2.04, "ωB97M-V": 5.25}, {"member": "3", "note": "No reliable value was found."}], "agreement": {"margin": 0.03, "all methods but RPBE": {"on_each_member's_sign": {"agree": 2, "disagree": 0}, "on_each_pair's_order": {"agree": 1, "disagree": 0}}, "all methods": {"on_each_member's_sign": {"agree": 2, "disagree": 0}, "on_each_pair's_order": {"agree": 1, "disagree": 0}}, "HSE06-D3(BJ) against r²SCAN+rVV10": {"on_each_member's_sign": {"agree": 2, "disagree": 0}, "on_each_pair's_order": {"agree": 1, "disagree": 0}, "mean_difference": -0.175, "mean_absolute_difference_as_percent_of_the_mean_size": 3.2, "mean_absolute_difference_in_changes_between_members_as_percent_of_their_mean_size": 54.2}, "rev-vdW-DF2 against r²SCAN+rVV10": {"on_each_member's_sign": {"agree": 2, "disagree": 0}, "on_each_pair's_order": {"agree": 1, "disagree": 0}, "mean_difference": -0.985, "mean_absolute_difference_as_percent_of_the_mean_size": 18.3, "mean_absolute_difference_in_changes_between_members_as_percent_of_their_mean_size": 20.8}, "ωB97M-V against r²SCAN+rVV10": {"on_each_member's_sign": {"agree": 2, "disagree": 0}, "on_each_pair's_order": {"agree": 1, "disagree": 0}, "mean_difference": -0.08, "mean_absolute_difference_as_percent_of_the_mean_size": 1.5, "mean_absolute_difference_in_changes_between_members_as_percent_of_their_mean_size": 50.0}, "RPBE against r²SCAN+rVV10": {"on_each_member's_sign": {"agree": 2, "disagree": 0}, "on_each_pair's_order": {"agree": 1, "disagree": 0}, "mean_difference": -3.1, "mean_absolute_difference_as_percent_of_the_mean_size": 57.6, "mean_absolute_difference_in_changes_between_members_as_percent_of_their_mean_size": 104.2}}}, {"quantity": "the energy of the whole removal from this site, in eV", "methods_and_checks": ["A model of a step in thermal atomic layer etching. Materials and reagents are varied systematically, so this pair needn't be a known or workable etch. Each value is the energy of its equation's right side less the left, so a large positive one is a very unfavourable step. What isn't in square brackets is a gas. Each gas is the one written molecule, though some would condense or form dimers, as those of Al and Ga do strongly. Plane-wave PAW DFT, with no zero-point terms. Learned potentials proposed the structures, r²SCAN+rVV10 converged them, and any other method is a single point on those. RPBE has no dispersion term, so can put a state that dispersion binds, as it does a large adsorbed molecule, far too high. This sort missed our check against the temperatures at which chlorosilanes and TiCl₄ begin to etch fluoride powders, which tests only an order. Over 17 cases, the energy of an atom's whole removal from one flat face in r²SCAN+rVV10 put 28 of 38 like pairs (74%) in the measured order, where the mark was 75% and chance gives 50%. Those cases rest on seven slabs, and no other ligand or sort of surface was tested. With two or more ligands on the atom, one search alone can miss a far lower form. "], "members": [{"member": "1", "note": "[surface] + HBr → [vacancy] + AlF₂Br + HF. It starts from a rebuilt surface, 0.21 eV below the prepared one in r²SCAN+rVV10, in which the Al atom has 4 F and 2 O as neighbours. An O and an F have also traded sites about 5 Å from that atom, which gives 0.05 eV of that gain. Around the vacancy, 1 of the surface's own O has changed site. That state's energy includes this, on which the methods can differ much. In r²SCAN+rVV10 the vacancy can heal by 0.8 eV. Its own record lists a doubt.", "r²SCAN+rVV10": 5.78, "HSE06-D3(BJ)": 5.38, "rev-vdW-DF2": 4.83, "RPBE": 2.98, "ωB97M-V": 5.62}, {"member": "2", "note": "[surface] + 2 HBr → [vacancy] + AlFBr₂ + 2 HF. It starts from a rebuilt surface, 0.21 eV below the prepared one in r²SCAN+rVV10, in which the Al atom has 4 F and 2 O as neighbours. An O and an F have also traded sites about 5 Å from that atom, which gives 0.05 eV of that gain. Around the vacancy, 1 of the surface's own O has changed site. That state's energy includes this, on which the methods can differ much. In r²SCAN+rVV10 the vacancy can heal by 0.8 eV. Its own record lists a doubt.", "r²SCAN+rVV10": 6.01, "HSE06-D3(BJ)": 5.51, "rev-vdW-DF2": 5.08, "RPBE": 3.18, "ωB97M-V": 5.84}, {"member": "3", "note": "[surface] + 3 HBr → [vacancy] + AlBr₃ + 3 HF. It starts from a rebuilt surface, 0.21 eV below the prepared one in r²SCAN+rVV10, in which the Al atom has 4 F and 2 O as neighbours. An O and an F have also traded sites about 5 Å from that atom, which gives 0.05 eV of that gain. Around the vacancy, 1 of the surface's own O has changed site. That state's energy includes this, on which the methods can differ much. In r²SCAN+rVV10 the vacancy can heal by 0.8 eV. Its own record lists a doubt.", "r²SCAN+rVV10": 6.24, "HSE06-D3(BJ)": 5.62, "rev-vdW-DF2": 5.32, "RPBE": 3.39, "ωB97M-V": 6.07}], "agreement": {"margin": 0.03, "all methods but RPBE": {"on_each_member's_sign": {"agree": 3, "disagree": 0}, "on_each_pair's_order": {"agree": 3, "disagree": 0}}, "all methods": {"on_each_member's_sign": {"agree": 3, "disagree": 0}, "on_each_pair's_order": {"agree": 3, "disagree": 0}}, "HSE06-D3(BJ) against r²SCAN+rVV10": {"on_each_member's_sign": {"agree": 3, "disagree": 0}, "on_each_pair's_order": {"agree": 3, "disagree": 0}, "mean_difference": -0.507, "mean_absolute_difference_as_percent_of_the_mean_size": 8.4, "mean_absolute_difference_in_changes_between_members_as_percent_of_their_mean_size": 47.8}, "rev-vdW-DF2 against r²SCAN+rVV10": {"on_each_member's_sign": {"agree": 3, "disagree": 0}, "on_each_pair's_order": {"agree": 3, "disagree": 0}, "mean_difference": -0.933, "mean_absolute_difference_as_percent_of_the_mean_size": 15.5, "mean_absolute_difference_in_changes_between_members_as_percent_of_their_mean_size": 6.5}, "ωB97M-V against r²SCAN+rVV10": {"on_each_member's_sign": {"agree": 3, "disagree": 0}, "on_each_pair's_order": {"agree": 3, "disagree": 0}, "mean_difference": -0.167, "mean_absolute_difference_as_percent_of_the_mean_size": 2.8, "mean_absolute_difference_in_changes_between_members_as_percent_of_their_mean_size": 2.2}, "RPBE against r²SCAN+rVV10": {"on_each_member's_sign": {"agree": 3, "disagree": 0}, "on_each_pair's_order": {"agree": 3, "disagree": 0}, "mean_difference": -2.83, "mean_absolute_difference_as_percent_of_the_mean_size": 47.0, "mean_absolute_difference_in_changes_between_members_as_percent_of_their_mean_size": 10.9}}}, {"quantity": "the energy to take up the last ligand from another reagent, in eV", "methods_and_checks": ["A model of a step in thermal atomic layer etching. Materials and reagents are varied systematically, so this pair needn't be a known or workable etch. Each value is the energy of its equation's right side less the left, so a large positive one is a very unfavourable step. What isn't in square brackets is a gas. Each gas is the one written molecule, though some would condense or form dimers, as those of Al and Ga do strongly. Plane-wave PAW DFT, with no zero-point terms. Learned potentials proposed the structures, r²SCAN+rVV10 converged them, and any other method is a single point on those. RPBE has no dispersion term, so can put a state that dispersion binds, as it does a large adsorbed molecule, far too high. This sort missed our check against the temperatures at which chlorosilanes and TiCl₄ begin to etch fluoride powders, which tests only an order. Over 17 cases, the energy of an atom's whole removal from one flat face in r²SCAN+rVV10 put 28 of 38 like pairs (74%) in the measured order, where the mark was 75% and chance gives 50%. Those cases rest on seven slabs, and no other ligand or sort of surface was tested. With two or more ligands on the atom, one search alone can miss a far lower form. "], "members": [{"member": "1", "note": "[surface] + SiBr₄ → [Al with 1 Br] + SiFBr₃. It starts from a rebuilt surface, 0.21 eV below the prepared one in r²SCAN+rVV10, in which the Al atom has 4 F and 2 O as neighbours. An O and an F have also traded sites about 5 Å from that atom, which gives 0.05 eV of that gain. With 1 Br, 1 of the surface's own O has changed site. That state's energy includes this, on which the methods can differ much. Its own record lists a doubt.", "r²SCAN+rVV10": -0.27, "HSE06-D3(BJ)": -0.3, "rev-vdW-DF2": -0.15, "RPBE": 0.0, "ωB97M-V": -0.28}, {"member": "2", "note": "[Al with 1 Br] + SiBr₄ → [Al with 2 Br] + SiFBr₃. It starts from a rebuilt surface, 0.21 eV below the prepared one in r²SCAN+rVV10, in which the Al atom has 4 F and 2 O as neighbours. An O and an F have also traded sites about 5 Å from that atom, which gives 0.05 eV of that gain. With 1 Br, 1 of the surface's own O has changed site. That state's energy includes this, on which the methods can differ much. With 2 Br, a ligand is mainly bonded to a neighbouring Al atom. By a learned potential, the surface with 2 Br on its Al atom and 2 F fewer is metastable by about 0.2 eV. Its own record lists a doubt.", "r²SCAN+rVV10": -0.08, "HSE06-D3(BJ)": -0.17, "rev-vdW-DF2": -0.04, "RPBE": 0.23, "ωB97M-V": -0.2}, {"member": "3", "note": "No reliable value was found."}], "agreement": {"margin": 0.03, "all methods but RPBE": {"on_each_member's_sign": {"agree": 2, "disagree": 0}, "on_each_pair's_order": {"agree": 1, "disagree": 0}}, "all methods": {"on_each_member's_sign": {"agree": 0, "disagree": 1, "too_close_to_tell": 1}, "on_each_pair's_order": {"agree": 1, "disagree": 0}}, "HSE06-D3(BJ) against r²SCAN+rVV10": {"on_each_member's_sign": {"agree": 2, "disagree": 0}, "on_each_pair's_order": {"agree": 1, "disagree": 0}, "mean_difference": -0.06, "mean_absolute_difference_as_percent_of_the_mean_size": 34.3, "mean_absolute_difference_in_changes_between_members_as_percent_of_their_mean_size": 31.6}, "rev-vdW-DF2 against r²SCAN+rVV10": {"on_each_member's_sign": {"agree": 2, "disagree": 0}, "on_each_pair's_order": {"agree": 1, "disagree": 0}, "mean_difference": 0.08, "mean_absolute_difference_as_percent_of_the_mean_size": 45.7, "mean_absolute_difference_in_changes_between_members_as_percent_of_their_mean_size": 42.1}, "ωB97M-V against r²SCAN+rVV10": {"on_each_member's_sign": {"agree": 2, "disagree": 0}, "on_each_pair's_order": {"agree": 1, "disagree": 0}, "mean_difference": -0.065, "mean_absolute_difference_as_percent_of_the_mean_size": 37.1, "mean_absolute_difference_in_changes_between_members_as_percent_of_their_mean_size": 57.9}, "RPBE against r²SCAN+rVV10": {"on_each_member's_sign": {"agree": 0, "disagree": 1, "too_close_to_tell": 1}, "on_each_pair's_order": {"agree": 1, "disagree": 0}, "mean_difference": 0.29, "mean_absolute_difference_as_percent_of_the_mean_size": 165.7, "mean_absolute_difference_in_changes_between_members_as_percent_of_their_mean_size": 21.1}}}, {"quantity": "the energy of the whole removal from this site by that reagent, in eV", "methods_and_checks": ["A model of a step in thermal atomic layer etching. Materials and reagents are varied systematically, so this pair needn't be a known or workable etch. Each value is the energy of its equation's right side less the left, so a large positive one is a very unfavourable step. What isn't in square brackets is a gas. Each gas is the one written molecule, though some would condense or form dimers, as those of Al and Ga do strongly. Plane-wave PAW DFT, with no zero-point terms. Learned potentials proposed the structures, r²SCAN+rVV10 converged them, and any other method is a single point on those. RPBE has no dispersion term, so can put a state that dispersion binds, as it does a large adsorbed molecule, far too high. This sort missed our check against the temperatures at which chlorosilanes and TiCl₄ begin to etch fluoride powders, which tests only an order. Over 17 cases, the energy of an atom's whole removal from one flat face in r²SCAN+rVV10 put 28 of 38 like pairs (74%) in the measured order, where the mark was 75% and chance gives 50%. Those cases rest on seven slabs, and no other ligand or sort of surface was tested. With two or more ligands on the atom, one search alone can miss a far lower form. "], "members": [{"member": "1", "note": "[surface] + SiBr₄ → [vacancy] + AlF₂Br + SiFBr₃. It starts from a rebuilt surface, 0.21 eV below the prepared one in r²SCAN+rVV10, in which the Al atom has 4 F and 2 O as neighbours. An O and an F have also traded sites about 5 Å from that atom, which gives 0.05 eV of that gain. Around the vacancy, 1 of the surface's own O has changed site. That state's energy includes this, on which the methods can differ much. In r²SCAN+rVV10 the vacancy can heal by 0.8 eV. Its own record lists a doubt.", "r²SCAN+rVV10": 5.23, "HSE06-D3(BJ)": 4.97, "rev-vdW-DF2": 4.35, "RPBE": 2.53, "ωB97M-V": 5.09}, {"member": "2", "note": "[surface] + 2 SiBr₄ → [vacancy] + AlFBr₂ + 2 SiFBr₃. It starts from a rebuilt surface, 0.21 eV below the prepared one in r²SCAN+rVV10, in which the Al atom has 4 F and 2 O as neighbours. An O and an F have also traded sites about 5 Å from that atom, which gives 0.05 eV of that gain. Around the vacancy, 1 of the surface's own O has changed site. That state's energy includes this, on which the methods can differ much. In r²SCAN+rVV10 the vacancy can heal by 0.8 eV. Its own record lists a doubt.", "r²SCAN+rVV10": 4.91, "HSE06-D3(BJ)": 4.7, "rev-vdW-DF2": 4.12, "RPBE": 2.27, "ωB97M-V": 4.77}, {"member": "3", "note": "[surface] + 3 SiBr₄ → [vacancy] + AlBr₃ + 3 SiFBr₃. It starts from a rebuilt surface, 0.21 eV below the prepared one in r²SCAN+rVV10, in which the Al atom has 4 F and 2 O as neighbours. An O and an F have also traded sites about 5 Å from that atom, which gives 0.05 eV of that gain. Around the vacancy, 1 of the surface's own O has changed site. That state's energy includes this, on which the methods can differ much. In r²SCAN+rVV10 the vacancy can heal by 0.8 eV. Its own record lists a doubt.", "r²SCAN+rVV10": 4.59, "HSE06-D3(BJ)": 4.41, "rev-vdW-DF2": 3.88, "RPBE": 2.01, "ωB97M-V": 4.46}], "agreement": {"margin": 0.03, "all methods but RPBE": {"on_each_member's_sign": {"agree": 3, "disagree": 0}, "on_each_pair's_order": {"agree": 3, "disagree": 0}}, "all methods": {"on_each_member's_sign": {"agree": 3, "disagree": 0}, "on_each_pair's_order": {"agree": 3, "disagree": 0}}, "HSE06-D3(BJ) against r²SCAN+rVV10": {"on_each_member's_sign": {"agree": 3, "disagree": 0}, "on_each_pair's_order": {"agree": 3, "disagree": 0}, "mean_difference": -0.217, "mean_absolute_difference_as_percent_of_the_mean_size": 4.4, "mean_absolute_difference_in_changes_between_members_as_percent_of_their_mean_size": 12.5}, "rev-vdW-DF2 against r²SCAN+rVV10": {"on_each_member's_sign": {"agree": 3, "disagree": 0}, "on_each_pair's_order": {"agree": 3, "disagree": 0}, "mean_difference": -0.793, "mean_absolute_difference_as_percent_of_the_mean_size": 16.2, "mean_absolute_difference_in_changes_between_members_as_percent_of_their_mean_size": 26.6}, "ωB97M-V against r²SCAN+rVV10": {"on_each_member's_sign": {"agree": 3, "disagree": 0}, "on_each_pair's_order": {"agree": 3, "disagree": 0}, "mean_difference": -0.137, "mean_absolute_difference_as_percent_of_the_mean_size": 2.8, "mean_absolute_difference_in_changes_between_members_as_percent_of_their_mean_size": 1.6}, "RPBE against r²SCAN+rVV10": {"on_each_member's_sign": {"agree": 3, "disagree": 0}, "on_each_pair's_order": {"agree": 3, "disagree": 0}, "mean_difference": -2.64, "mean_absolute_difference_as_percent_of_the_mean_size": 53.8, "mean_absolute_difference_in_changes_between_members_as_percent_of_their_mean_size": 18.8}}}]}